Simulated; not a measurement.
{"fragment": "SiBr3N(CH3)2", "formula": "SiC2H6NBr3", "face": "NbSi₂(10-12)", "about": "Part of a network of reactions for the thermal atomic layer deposition of NbSi2 on itself. The slab was cut from the crystal at rev-vdW-DF2's lattice (a = 4.810, c = 6.607 Å), and is 7.6 Å thick, with its lowest 52% of atoms held and Si outermost. In rev-vdW-DF2 it had the lowest surface energy, by only 1 to 3%, of 24 endings of 6 low-index faces that aren't polar, each in its smallest cell, at chemical potentials midway between those of the film's equilibria with its two neighbouring solids. In rev-vdW-DF2's tests of this slab with Cl, CO and an adatom, a finer k-mesh than the energies' moved an energy of adsorption by up to 0.006 eV (0.5%), a wider cell (where the site was the same) by 0.01 eV (1.0%), and more held layers by 0.03 eV (2.5%), where the percentages are of those energies' mean size.", "method": "Plane-wave PAW DFT. rev-vdW-DF2 made the structures and vibrations, from starts that learned potentials proposed, and r²SCAN+rVV10, optB88-vdW and RPBE are single points on those structures. optB88-vdW is close kin to rev-vdW-DF2, so their agreement shows little, and RPBE has no dispersion, so it binds large fragments too weakly. A star marks what is adsorbed. Each fragment is alone in its cell on a clean face, where a film that grows is crowded and rough. Energies are electronic, with no zero-point energy unless they say so. The slab is Nb27Si60, with its lowest 45 atoms held, in a cell of 1.53 nm² by 27.5 Å, with a dipole correction. Its k-mesh is 2×2 shifted for structures and 3×3 shifted for energies, which are extrapolated from a Gaussian smearing of 0.2 eV. Each energy had a search for lower electronic states. rev-vdW-DF2's also tested for a magnet, and the other methods have spin only where it found one. Free molecules and solids were relaxed in rev-vdW-DF2 too, in cells and meshes of their own, and each method has one cutoff for them and the slab. Atoms count as bonded within 1.22 times the sum of their covalent radii plus 0.1 Å, and hollows of different stacking aren't told apart. Wavenumbers are with the slab held still, so by the reduced mass the stretch of a bond to one of its atoms is too low, by up to about half where that atom is much the lighter.", "search": "The learned potential PET-MAD relaxed 64 starts, which were made by bringing the free molecule down onto the face, so a form that lies behind a barrier isn't among them. It then tried 32 changes to the lowest. Another learned potential relaxed 96 more starts. DFT relaxed 5 of the proposed structures.", "known_errors": ["Against 9 binding energies of H, O and small molecules on Ru, Rh and Ir, derived from measurements, the mean absolute error was 0.33 eV (29% of the mean size) in rev-vdW-DF2, 0.49 (43%) in r²SCAN+rVV10, 0.33 (29%) in optB88-vdW and 0.29 (25%) in RPBE. In rev-vdW-DF2, all of them were too strong. RPBE's error is mostly that of NH₃ and two alkanes, which it binds too weakly or not at all. In rev-vdW-DF2, 7 differences between them of over 0.2 eV (0.61 on average) were 25% off, and 100% had the right sign. So rev-vdW-DF2 missed our pass mark (0.2 eV and 25%, with differences under 50% off and 85% right in sign). Trends between faces are barely tested. No measured case had a halogen, a precursor or a large ligand, or was on Mo or a compound.", "A random 75 early fragments were searched again, about three times as hard and from another seed. In rev-vdW-DF2 that found a state over 0.1 eV lower (3% of a mean formation energy) in 6 of them, by at most 0.8 eV. The larger ones among them had had about 50 to 65 starts on PET-MAD, where later ones have 112."], "adsorption_energy_eV": {"reaction": "SiBr3N(CH3)2(g) → SiBr3N(CH3)2*", "rev-vdW-DF2": -0.79, "r²SCAN+rVV10": -0.8, "optB88-vdW": -0.86, "RPBE": 0.56, "range": "1.42 eV, 189% of their mean size (0.07 eV without RPBE)", "signs": "differ, but only by RPBE's"}, "formation_energy_eV": {"reaction": "2 CH4(g) + NH3(g) + SiH4(g) + 3 HBr(g) → SiBr3N(CH3)2* + 6 H2(g)", "rev-vdW-DF2": -1.74, "r²SCAN+rVV10": -1.66, "optB88-vdW": -1.93, "RPBE": 0.48, "range": "2.41 eV, 166% of their mean size (0.27 eV without RPBE)", "signs": "differ, but only by RPBE's"}, "desorption": {"about": "Whole, by detailed balance with an ideal gas, assuming that every collision sticks with no barrier, on 15 sites a nm². It may react sooner. The adsorbate's atoms vibrate harmonically on a rigid slab, with imaginary modes and those under 50 cm⁻¹ raised to that, which understates the entropy of what is loosely bound.", "°C": [200, 300, 400], "rev-vdW-DF2_zero_point_change_on_adsorbing_eV": 0.02, "free_energy_of_adsorption_at_10_Pa_eV": {"rev-vdW-DF2": [0.66, 0.94, 1.23], "r²SCAN+rVV10": [0.64, 0.93, 1.21], "optB88-vdW": [0.58, 0.87, 1.15]}, "log10_rate_constant_per_s": {"rev-vdW-DF2": [10.7, 11.9, 12.8], "r²SCAN+rVV10": [10.5, 11.8, 12.7], "optB88-vdW": [9.9, 11.3, 12.2], "range": [0.8, 0.6, 0.6]}, "unbound_at_this_structure_or_too_weakly_bound_for_a_rate_in": ["RPBE"]}, "in_rev-vdW-DF2": {"bonded": "Br to 1 Nb", "bonds_to_the_slab_Å": {"Br11–Nb(s)": [3.03]}, "own_bonds_Å": {"C1–N5": 1.48, "N5–C6": 1.48, "N5–Si10": 1.75, "Si10–Br11": 2.26, "Si10–Br12": 2.2, "Si10–Br13": 2.23}, "bader_charge_e": 0.01, "bader_charges_e": {"C1": 0.29, "N5": -1.42, "C6": 0.3, "Si10": 2.6, "Br11": -0.63, "Br12": -0.64, "Br13": -0.64}, "work_function_eV": {"clean": 4.98, "with_it": 4.29}, "d_band_centre_of_the_bonded_atoms_when_clean_eV": 0.64, "largest_move_of_a_slab_atom_Å": 0.1, "wavenumbers_cm-1": "23 25 30 36 41 53 92 107 125 136 142 151 213 237 251 281 330 393 450 492 652 918 1026 1073 1111 1124 1227 1389 1413 1421 1434 1436 1453 2911 2913 2976 2979 3021 3033", "poses_and_their_eV_above_it_on_the_structures_mesh": [["Br to 1 Nb", 0.0], ["no bond to the slab", 0.0], ["Br to 1 Nb", 0.03], ["no bond to the slab", 0.08]], "structure_Å": "C1 0.00 0.00 2.77; H2 0.85 -0.29 2.14; H3 0.32 -0.01 3.83; H4 -0.31 1.02 2.50; N5 -1.10 -0.96 2.54; C6 -0.65 -2.35 2.76; H7 -0.32 -2.50 3.81; H8 0.20 -2.55 2.09; H9 -1.45 -3.06 2.52; Si10 -2.63 -0.51 3.23; Br11 -3.24 1.47 2.33; Br12 -4.16 -2.02 2.78; Br13 -2.46 -0.18 5.43; Nb(s) -3.33 1.08 -0.67"}, "run_times": ["a search for a fragment's poses with the learned potential PET-MAD (100 atoms): 460 s on 16 vCPUs (AMD EPYC).", "relaxations with a learned potential, and not DFT (100 atoms): 27 s on one shared H100.", "rev-vdW-DF2 relaxation of a slab, 6 runs (87 to 100 atoms): 33 to 1,257 s each on 16 vCPUs (AMD EPYC, Intel Xeon).", "rev-vdW-DF2 single point on a slab, with a search for lower electronic states, 4 runs (87 to 100 atoms): 26 to 1,011 s each on 16 vCPUs (AMD EPYC, Intel Xeon).", "r²SCAN+rVV10 single point on a slab, with a search for lower electronic states, 2 runs (87 to 100 atoms): 157 to 167 s each on 16 vCPUs (AMD EPYC).", "optB88-vdW single point on a slab, with a search for lower electronic states, 2 runs (87 to 100 atoms): 60 to 63 s each on 16 vCPUs (AMD EPYC).", "RPBE single point on a slab, with a search for lower electronic states, 2 runs (87 to 100 atoms): 40 to 49 s each on 16 vCPUs (AMD EPYC).", "rev-vdW-DF2 force constants of an adsorbate by finite differences in the DFT code, 3 runs (100 atoms): 330 to 1,836 s each on 16 vCPUs (AMD EPYC, Intel Xeon)."]}